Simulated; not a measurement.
{"reaction": "Ru(EtCp)Et(CO)2 → Ru(EtCp)H(CO)2 + C2H4", "what": "β-Hydride elimination from Et in dicarbonyl(ethyl)(ethylcyclopentadienyl)ruthenium, in the gas", "ligands": {"EtCp": "ethylcyclopentadienyl", "Et": "ethyl", "CO": "carbonyl"}, "about": "Each species is calculated as one uncharged molecule in vacuum, in its lowest form found, whatever its form in a real solid, liquid or vapour. Molecules are chosen to fill series, and some have never been made.", "method": {"program": "Our DFT code, in Gaussian basis sets, with all electrons and scalar relativity (X2C).", "structures": "Shapes, conformers and spins were searched with the learned potential OrbMol-v2. The lowest few of each spin were then relaxed in PBE0-D3(BJ), which also gave the harmonic vibrations. That used x2c-TZVPPall on C and H, and the energies' basis on other atoms.", "energies": "Single points on those structures, each with a search for lower electronic states, in x2c-TZVPPall (quadruple zeta from K on) with added diffuse functions, and with no counterpoise correction. Open shells are unrestricted, and so is a singlet where that lowers it. Each species has the spin that is lowest in ωB97M-V, which is the main method. ωB97M(2) is a double hybrid. Its second-order term can fail badly for a partly filled d shell, above all in the first row.", "CCSD(T)": "On restricted Hartree–Fock orbitals, in x2c-TZVPPall, plus MP2's change on going to x2c-QZVPPall with added diffuse functions. Hf to Hg instead have cc-pwCVTZ-PP and cc-pwCVQZ-PP, with core potentials. The valence is correlated, with any shells just under it, and the rest is frozen. It isn't extrapolated to a complete basis.", "ωB97M-V in PySCF": "A repeat in a second code, PySCF, on the same structures, in def2-TZVPPD, which has core potentials beyond Kr and otherwise no relativity.", "thermal_terms": "An ideal gas at 1 bar, of rigid rotors with PBE0-D3(BJ)'s unscaled harmonic vibrations. The entropy of modes under about 100 cm⁻¹ is damped by Grimme's formula. Only one conformer counts, so entropies and free energies of floppy molecules are rough. All the methods share these terms, and the spin–orbit shift.", "charges_and_bond_orders": "Intrinsic charges and spin populations come from our DFT code's own form of intrinsic atomic orbitals, and bond orders are Wiberg–Mayer indices in similar orbitals.", "spin_orbit_coupling": "Its shift is that of self-consistent two-component PBE0, in a triple-zeta basis with spin–orbit core potentials on heavy atoms. A light degenerate radical has its first-order lowering instead, and a free F, Cl or Br atom has its hydride's shift plus that lowering (an atom's from our DFT code's built-in PBE atom)."}, "check_against_measurements": "This kind of step is unchecked, as the check had no such case. On 16 measured enthalpies of reductive elimination (of H2, CH4, SiH4 or a halogen, mostly from groups 13 and 14), ωB97M-V is off by a mean of 11 kJ/mol (3.7%), and passes the marks that were set beforehand.", "check_of_the_search": "Of 139 random reactions that were searched again, with 2.5 times the effort and other random starts, 0 of 263 species and 2 of 32 saddles came out over 4 kJ/mol lower. The largest fall in a barrier was 41 kJ/mol (13%). The reaction enthalpies moved by a mean of 0.1 kJ/mol (0.04%). That leaves out 1 whose repeat hadn't ended.", "products_less_reactants": {"enthalpy_at_298_K_kJ_per_mol": {"ωB97M-V": 57.4, "PBE0-D3(BJ)": 71.4, "r²SCAN-D4": 67.8, "ωB97M(2)": 67.3, "CCSD(T)": 61.3, "ωB97M-V in PySCF": 57.6}, "agreement": "The 6 values agree on its sign. They span 14 kJ/mol, or 25% of ωB97M-V's.", "its_parts_kJ_per_mol": {"ωB97M-V electronic energy": 72.9, "spin–orbit shift": 0.0, "PBE0-D3(BJ) zero-point energy": -17.6, "heating to 298 K": 2.0}, "PBE0-D3(BJ)_entropy_at_298_K_J_per_mol_K": 163, "ωB97M-V_Gibbs_energy_at_1_bar_kJ_per_mol": {"298 K": 9, "500 K": -25, "700 K": -59}, "D3(BJ)_dispersion's_part_of_PBE0's_value_kJ_per_mol": 17.8}, "barrier": {"path": "One step, in the reactant's spin, in which a hydrogen moves from the ligand's β carbon to the centre, through a four-membered ring. No other mechanism was searched, and one may be faster.", "search": "It's the lowest found in 32 tries with the learned potential OrbMol-v2, refined in PBE0-D3(BJ). Only the potential's own saddle, which lies close by, was followed downhill to both sides.", "check_against_measurements": "This reaction counts as unchecked, as the check had too few cases like it. A check on 9 measured activation energies (of β-hydride elimination from alkyls of B, Al and Ga, and of the decay of SiH4, Si2H6 and GeH4) missed its marks, as only 5 gave a saddle in PBE0. With ωB97M-V added for such saddles, 9 of the same cases give one, and ωB97M-V is off by a mean of 10 kJ/mol (6.3%), and most on Si2H6, whose saddle lies under its products. Its changes between like molecules are 83% off, and too few are clear for a verdict.", "from_the_separate_reactants_to_the_saddle_without_tunnelling": {"enthalpy_at_298_K_kJ_per_mol": {"ωB97M-V": 197.0, "PBE0-D3(BJ)": 196.5, "r²SCAN-D4": 189.8, "ωB97M(2)": 200.2, "CCSD(T)": 196.4, "ωB97M-V in PySCF": 196.6}, "agreement": "The 6 values agree on its sign. They span 10 kJ/mol, or 5% of ωB97M-V's.", "its_parts_kJ_per_mol": {"ωB97M-V electronic energy": 212.1, "spin–orbit shift": -0.1, "PBE0-D3(BJ) zero-point energy": -14.9, "heating to 298 K": -0.1}, "PBE0-D3(BJ)_entropy_at_298_K_J_per_mol_K": 2, "ωB97M-V_Gibbs_energy_at_1_bar_kJ_per_mol": {"298 K": 196, "500 K": 196, "700 K": 195}, "D3(BJ)_dispersion's_part_of_PBE0's_value_kJ_per_mol": 0.1}, "saddle_in_PBE0-D3(BJ)": {"imaginary_wavenumber_cm⁻¹": 487, "breaking": [{"bond": "C–H", "length_Å": 1.737, "order": 0.29}, {"bond": "Ru–C", "length_Å": 2.156, "order": 0.52}], "forming": [{"bond": "Ru–H", "length_Å": 1.636, "order": 0.46}], "moving_hydrogen's_intrinsic_charge_e": -0.07, "centre's_intrinsic_charge_e": 0.62, "atoms_Å": "Ru 0.000 0.000 0.000; C 1.071 0.029 2.132; C 0.220 -0.873 2.918; C 0.696 -2.154 3.508; C -0.373 -2.945 4.239; C -1.042 -0.363 2.911; C -1.039 0.851 2.113; C 0.308 1.187 1.854; H 2.153 -0.011 2.137; H 1.531 -1.944 4.187; H 1.129 -2.771 2.710; H -0.807 -2.359 5.052; H -1.182 -3.230 3.564; H 0.042 -3.858 4.668; H -1.928 -0.836 3.306; H -1.876 1.523 1.992; H 0.678 2.157 1.566; C 1.841 0.288 -1.188; C 1.469 -1.072 -1.158; H 1.733 0.845 -2.110; H 0.707 1.396 -0.479; H 2.656 0.628 -0.560; H 1.996 -1.744 -0.492; H 1.062 -1.532 -2.049; C -1.143 0.333 -1.419; O -1.863 0.572 -2.277; C -0.901 -1.676 0.420; O -1.412 -2.681 0.557"}}, "rates": {"method": "Transition-state theory for this one path, with no tunnelling or recrossing. It's capped where the step or its reverse would outrun the collisions of hard spheres 5 Å across. It's the forward rate alone, in the high-pressure limit, so a small molecule at a reactor's pressure can be far slower, and a surface far faster. The rates aren't checked against measurements, and an error of 10 kJ/mol changes one 8-fold at 300 °C. The methods share their entropies, whose error can be tenfold too, and isn't in the spread.", "200 °C": {"log10_of_the_rate_per_s": {"ωB97M-V": -8.6, "PBE0-D3(BJ)": -8.6, "r²SCAN-D4": -7.8, "ωB97M(2)": -9.0, "CCSD(T)": -8.6}, "spread_across_methods_in_powers_of_ten": 1.1, "in_ωB97M-V": {"set_by": "the saddle", "ΔH_kJ_per_mol": 197, "log10_of_the_prefactor_of_exp(−ΔH/RT)_per_s": 13.1}}, "300 °C": {"log10_of_the_rate_per_s": {"ωB97M-V": -4.7, "PBE0-D3(BJ)": -4.7, "r²SCAN-D4": -4.1, "ωB97M(2)": -5.0, "CCSD(T)": -4.7}, "spread_across_methods_in_powers_of_ten": 0.9, "in_ωB97M-V": {"set_by": "the saddle", "ΔH_kJ_per_mol": 197, "log10_of_the_prefactor_of_exp(−ΔH/RT)_per_s": 13.2}}, "400 °C": {"log10_of_the_rate_per_s": {"ωB97M-V": -2.0, "PBE0-D3(BJ)": -1.9, "r²SCAN-D4": -1.4, "ωB97M(2)": -2.2, "CCSD(T)": -1.9}, "spread_across_methods_in_powers_of_ten": 0.8, "in_ωB97M-V": {"set_by": "the saddle", "ΔH_kJ_per_mol": 197, "log10_of_the_prefactor_of_exp(−ΔH/RT)_per_s": 13.3}}}, "species": [{"species": "Ru(EtCp)Et(CO)2", "name": "dicarbonyl(ethyl)(ethylcyclopentadienyl)ruthenium", "formula": "C11H14O2Ru", "spin": "singlet", "spins_tried": ["singlet", "triplet", "quintet"], "starts_relaxed": {"by the learned potential": 50, "by DFT, until clearly higher": 9}, "in_PBE0-D3(BJ)": {"bonds_to_the_centre": [{"ligand": "EtCp", "count": 1, "binds": "by 5 of its 5 possible donor atoms", "distances_Å": {"Ru–C": [2.251, 2.261, 2.264, 2.275, 2.285]}, "sum_of_those_bonds'_orders": 1.09, "ligand's_intrinsic_charge_e": -0.28}, {"ligand": "Et", "count": 1, "distances_Å": {"Ru–C": 2.148}, "bond_order": 0.69, "relaxed_force_constant_N_per_m": 185, "ligand's_intrinsic_charge_e": -0.21}, {"ligand": "CO", "count": 2, "distances_Å": {"Ru–C": 1.852}, "bond_order": 1.09, "relaxed_force_constant_N_per_m": 350, "ligand's_intrinsic_charge_e": -0.07}], "angles_degrees": {"C–Ru–C": [86, 87, 90], "C–Ru–EtCp": [120, 129, 131]}, "centre's_charge_e": {"intrinsic": 0.64, "Bader": 0.77}, "dipole_moment_D": 3.51, "highest_filled_level_eV": -6.47, "orbital_gap_eV": 5.83, "zero_point_energy_kJ_per_mol": 589.0, "entropy_at_298_K_J_per_mol_K": 516, "strongest_harmonic_infrared_bands_[cm⁻¹,km/mol]": [[550, 49], [600, 51], [2058, 934], [2112, 791], [3018, 53]], "atoms_Å": "Ru 0.000 0.000 0.000; C 1.555 0.717 1.482; C 0.711 -0.193 2.163; C 1.106 -1.455 2.861; C 2.235 -2.221 2.194; C -0.605 0.378 2.160; C -0.556 1.614 1.483; C 0.786 1.830 1.050; H 2.607 0.575 1.293; H 0.225 -2.095 2.948; H 1.394 -1.198 3.887; H 1.956 -2.520 1.183; H 3.144 -1.620 2.126; H 2.478 -3.120 2.761; H -1.479 -0.068 2.609; H -1.389 2.278 1.314; H 1.155 2.694 0.521; C 2.294 0.793 -1.910; C 1.594 -0.439 -1.370; H 1.614 1.432 -2.477; H 2.726 1.406 -1.116; H 3.114 0.515 -2.583; H 2.299 -1.066 -0.818; H 1.227 -1.044 -2.201; C -0.945 0.583 -1.482; O -1.527 0.952 -2.396; C -0.587 -1.730 -0.300; O -0.943 -2.807 -0.458"}}, {"species": "Ru(EtCp)H(CO)2", "name": "dicarbonyl(ethylcyclopentadienyl)hydridoruthenium", "formula": "C9H10O2Ru", "spin": "singlet", "spins_tried": ["singlet", "triplet", "quintet"], "starts_relaxed": {"by the learned potential": 46, "by DFT, until clearly higher": 10}, "in_PBE0-D3(BJ)": {"bonds_to_the_centre": [{"ligand": "EtCp", "count": 1, "binds": "by 5 of its 5 possible donor atoms", "distances_Å": {"Ru–C": [2.245, 2.253, 2.253, 2.272, 2.28]}, "sum_of_those_bonds'_orders": 1.09, "ligand's_intrinsic_charge_e": -0.27}, {"ligand": "H", "count": 1, "distances_Å": {"Ru–H": 1.59}, "bond_order": 0.68, "relaxed_force_constant_N_per_m": 249, "ligand's_intrinsic_charge_e": -0.11}, {"ligand": "CO", "count": 2, "distances_Å": {"Ru–C": 1.855}, "bond_order": 1.09, "relaxed_force_constant_N_per_m": 355, "ligand's_intrinsic_charge_e": -0.08}], "angles_degrees": {"C–Ru–C": [90], "C–Ru–EtCp": [130, 131], "C–Ru–H": [84], "EtCp–Ru–H": [121]}, "centre's_charge_e": {"intrinsic": 0.55, "Bader": 0.7}, "dipole_moment_D": 3.76, "highest_filled_level_eV": -6.65, "orbital_gap_eV": 6.0, "zero_point_energy_kJ_per_mol": 437.2, "entropy_at_298_K_J_per_mol_K": 460, "strongest_harmonic_infrared_bands_[cm⁻¹,km/mol]": [[549, 76], [758, 81], [2069, 966], [2085, 62], [2124, 817]], "atoms_Å": "Ru 0.000 0.000 0.000; C -0.685 1.662 1.345; C 0.722 1.493 1.565; C 1.761 2.550 1.366; C 3.139 2.023 1.011; C 0.910 0.187 2.074; C -0.368 -0.449 2.177; C -1.348 0.473 1.743; H -1.157 2.561 0.980; H 1.820 3.138 2.289; H 1.414 3.239 0.593; H 3.537 1.378 1.798; H 3.107 1.442 0.088; H 3.842 2.845 0.875; H 1.854 -0.256 2.346; H -0.553 -1.446 2.543; H -2.409 0.293 1.694; H -1.291 -0.359 -0.857; C 0.557 0.843 -1.555; O 0.898 1.388 -2.503; C 0.633 -1.626 -0.639; O 1.018 -2.634 -1.019"}}, {"species": "C2H4", "name": "ethylene", "formula": "C2H4", "smiles": "C=C", "spin": "singlet"}], "run_times": ["search over shapes, conformers and spins, with the learned potential OrbMol-v2, 3 runs (6 to 28 atoms): 14 to 501 s each on 4 vCPUs (AMD EPYC).", "PBE0-D3(BJ) relaxations and vibrations, in our DFT code, 2 runs (22 to 28 atoms): 979 to 1,281 s each on 16 vCPUs (AMD EPYC).", "single points in four functionals, with PBE0's charges and bond orders, in our DFT code, 3 runs (22 to 28 atoms): 114 to 253 s each on 16 vCPUs (AMD EPYC).", "PBE0-D3(BJ) relaxations and vibrations, in our DFT code (6 atoms): 10 s on 4 vCPUs (AMD EPYC).", "single points in four functionals, with PBE0's charges and bond orders, in our DFT code (6 atoms): 17 s on 4 vCPUs (AMD EPYC).", "PBE0 single points without and with spin–orbit coupling, in our DFT code, 3 runs (22 to 28 atoms): 23 to 41 s each on 8 vCPUs (AMD EPYC).", "CCSD(T) in a triple-zeta basis, and MP2 in a quadruple-zeta one, in our DFT code, 3 runs (22 to 28 atoms): 38 to 88 s each on one H200.", "PBE0 single points without and with spin–orbit coupling, in our DFT code (6 atoms): 3 s on 4 vCPUs (AMD EPYC).", "CCSD(T) in a triple-zeta basis, and MP2 in a quadruple-zeta one, in our DFT code (6 atoms): 5 s on 4 vCPUs (AMD EPYC).", "search for the saddle point, with the learned potential OrbMol-v2 (28 atoms): 688 s on 4 vCPUs (AMD EPYC).", "PBE0-D3(BJ) saddle search and vibrations, in our DFT code (28 atoms): 198 s on 16 vCPUs (AMD EPYC)."]}